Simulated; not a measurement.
{"formula": "Co21Ga2B6", "space_group": "Fm-3m", "property": "surface energy and work function", "of": {"face": "(1 0 0)", "terminations": ["B, with 2 Ga at 0.29 Å beneath it as cut", "4 Co, with 4 Co at 0.54 Å and Co5B4 at 1.77 Å beneath it as cut"]}, "method": {"name": "r²SCAN on a slab", "program": "dft", "known_error": "In our r²SCAN tests on four faces of Fe and Ni, work functions were 0.25 to 1.0 eV too low, and Fe's mean surface energy matched measurement; other magnets' are untested."}, "notes": ["The slab was started in the crystal's magnetic order, and no other was tried at the face.", "The surface stress is rough: in our test on one face of a metal, it went from 0.8 to 1.9 N/m with the mesh and the thickness.", "The moments are sizes, for each element's outermost atoms, however deep those lie. Each is within a sphere whose radius is about 0.4 of its atom's shortest bond, so a change in that bond at the face changes the value by that alone.", "The slab's two sides differ, so its energy and stress are their means, and any pair of numbers is in the order of the terminations.", "The slab is bare and stoichiometric. A learned potential (PET-OMat) chose its cut and starting positions, from which r²SCAN relaxed it, with its middle held. A reconstruction may have been missed, and no other thickness was tried.", "The remaining notes are on the crystal's structure and ground state.", "r²SCAN puts the magnetic metals Cr, Fe and Co too low in energy beside many of their compounds, so one that has been made can seem unstable, most of all where that element is among its competing phases.", "r²SCAN can give a metal moments that are too large, or that the real one lacks, and can choose the wrong order."], "structure": {"cell": {"a": 10.395}, "sites": [["Co", "4a", 0, 0, 0], ["Co", "32f", 0.3818, 0.3818, 0.3818], ["Co", "48h", 0, 0.1703, 0.1703], ["Ga", "8c", 0.25, 0.25, 0.25], ["B", "24e", 0.2779, 0, 0]], "relaxed_in": "r²SCAN", "starting_structure": "a calculated one from the Materials Project", "slab": {"atoms": 58, "thickness_A": 10.4, "surface_cell": {"a": 7.35, "b": 7.35, "gamma": 90.0}}}, "values": {"mean_surface_energy_J_per_m2": 2.38, "work_function_eV": [4.72, 4.5], "mean_tensile_surface_stress_averaged_over_directions_N_per_m": 1.2, "outer_atoms_move_out_from_slab_middle_A": [{"B": -0.6}, {"Co": -0.09}], "moment_within_spheres_of_topmost_atoms_μB": [{"Co": 1.42}, {"Co": 1.88}], "their_moment_within_spheres_in_the_crystal_μB": [{"Co": 1.6}, {"Co": 1.6}]}, "ground_state": {"method": "r²SCAN", "program": "dft", "energy_above_hull_meV_per_atom": 33, "magnetic_order": "ferromagnetic"}, "notes_on_the_results": {"notes": ["The cut breaks 37.0 Co–Co (2.34 to 2.58 Å), 29.6 Co–Ga (2.37 to 2.85 Å) and 14.8 Co–B (2.05 to 2.09 Å) bonds per nm², for the two new faces together.", "Another cut of this face gives 2.36 J/m²."]}, "run_times": {"this_property": ["The learned potential PET-OMat, first guess at the structure, which DFT may not use (29 atoms): 8 s on 4 vCPUs (AMD EPYC).", "The learned potential PET-OMat, screening and relaxations of candidate slabs, 3 runs (at most 96 atoms): from 51 s to 80 s (both of those: 1 face) on 16 vCPUs, summing to 3.2 min.", "r²SCAN relaxation in a fixed cell, 4 runs (spin-polarised, cell with vacuum): from 2.6 min (58 atoms, 25 k-points, 5 steps) to 9.0 min (58 atoms, 25 k-points, 11 steps) on 16 vCPUs, summing to 24 min.", "r²SCAN relaxation in a fixed cell (58 atoms, 25 k-points, spin-polarised, cell with vacuum, 5 steps): 7 s on one H100 GPU.", "r²SCAN single point, 7 runs (spin-polarised): from 2.4 min (29 atoms, 704 k-points) to 7.0 min (87 atoms, 48 k-points, cell with vacuum) on 16 vCPUs (AMD EPYC), summing to 26 min.", "r²SCAN single point (29 atoms, 864 k-points, spin-polarised): 10 s on one H100 GPU.", "Together these used 14 vCPU-hours and 17 s of an H100.", "These runs were for 5 cuts of its faces together."]}}